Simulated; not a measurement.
{"formula": "Li2SiF6", "space_group": "P321", "property": "effective masses", "method": {"name": "r²SCAN without spin–orbit coupling or phonons, as the bare bands' conductivity masses, averaged over each edge's carriers at 300 K", "program": "The DFT code and BoltzTraP2 26.3.1", "known_error": "We have no test on bands as narrow as its holes', whose masses depend strongly on the functional, and whose real carriers often hop as small polarons, while in our tests the electrons' masses of 12 semiconductors were 8% off HSE06's."}, "notes": ["A carrier's mass is the harmonic mean over directions.", "The distance to the next band is the least at one k-point, among the states within 0.1 eV of the edge.", "The remaining notes are on the crystal's structure and ground state.", "The gap of a halide in r²SCAN is typically 25 to 35% too narrow, by our tests."], "structure": {"cell": {"a": 8.164, "c": 4.505}, "sites": [["Li", "3e", 0.3681, 0, 0], ["Li", "3f", 0.7028, 0, 0.5], ["Si", "1a", 0, 0, 0], ["Si", "2d", "1/3", "2/3", 0.5114], ["F", "6g", 0.0943, 0.197, 0.7869], ["F", "6g", 0.1372, 0.5823, 0.7261], ["F", "6g", 0.2261, 0.4697, 0.2972]], "relaxed_in": "r²SCAN", "starting_structure": "a calculated one from the Materials Project"}, "values": {"electron_mass_mₑ": 0.67, "electron_masses_by_direction_mₑ": {"in the ab plane": 0.66, "along c": 0.68}, "electron_density_of_states_mass_mₑ": 0.66, "effective_density_of_conduction_states_at_300_K_per_cm3": 1.3e+19, "conduction_bottom_at": "Γ", "distance_to_the_next_conduction_band_eV": 2.2, "hole_mass_mₑ": 19, "hole_masses_by_direction_mₑ": {"in the ab plane": 20, "along c": 19}, "hole_density_of_states_mass_mₑ": 19, "effective_density_of_valence_states_at_300_K_per_cm3": 2.1e+21, "valence_top_at": "Γ", "distance_to_the_next_valence_band_eV": 0.0}, "ground_state": {"method": "r²SCAN", "program": "dft", "energy_above_hull_meV_per_atom": 0, "magnetic_order": "none"}, "run_times": {"this_property": ["r²SCAN single point with band energies, 5 runs (27 atoms, 36 k-points): from 12 s (bands at 31 k-points) to 48 s (bands at 320 k-points) on 16 vCPUs (AMD EPYC), summing to 2.0 min.", "BoltzTraP2, band interpolation and Boltzmann transport (27 atoms, 10 bands, 187 irreducible k-points): 6 s on 4 vCPUs (AMD EPYC).", "Together these used 33 vCPU-minutes."]}}